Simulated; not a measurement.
{"formula": "RbIrCdH6", "space_group": "P312", "property": "relaxed structure and formation energy", "method": {"name": "r²SCAN", "program": "dft", "known_error": "On compounds other than oxides and halides in our tests, it missed measured formation enthalpies by 0.06 eV per atom and volumes by 1.6% on average. Its competing phases and elements may have used any of our builds. Put on one zero, their energies agreed within 0.13 meV per atom in nine of ten, but about one magnetic run in fifty ended in another state."}, "notes": ["A learned potential took the relaxation's first steps, and DFT finished it. No distortion of lower symmetry was looked for, except any that an order of spins or orbitals brings, so the crystal may be unstable against one.", "The values with spin–orbit coupling rest on a further run, with no atom moved. All the others leave it out.", "The hull is built from a list of measured and predicted phases of these elements, in the same method. Most of those were relaxed by a learned potential and then loosely by DFT, which in a few left the potential's cell as it was.", "In our tests the cohesive energies of 22 transition metals missed by 0.4 eV per atom on average, and a compound carries its elements' errors in proportion.", "The formation energy leaves out zero-point energy, which matters with so much hydrogen.", "The formation energy is relative to bcc Rb, fcc Ir, hcp Cd and H₂ molecules.", "Our list of phases has no other structure of this formula, so none was compared.", "The gap in r²SCAN is typically 20 to 30% too narrow, by our tests.", "With spin–orbit coupling a gap in r²SCAN is usually too narrow, so it needn't be nearer the real one than the gap without."], "values": {"formation_energy_eV_per_atom": -0.269, "energy_above_hull_meV_per_atom": 0, "cohesive_energy_eV_per_atom": 2.82, "band_gap_eV": 3.2, "gap_is_direct": false, "least_direct_gap_eV": 3.34, "density_g_per_cm3": 5.17, "volume_Å3_per_atom": 14.15, "magnetic_order": "none", "formation_energy_with_spin_orbit_eV_per_atom": -0.267, "band_gap_with_spin_orbit_eV": 2.99, "least_direct_gap_with_spin_orbit_eV": 2.99, "dimensions_of_bonding": 3, "is_polar": false, "nearest_neighbours_Å": {"Ir–H": 1.66, "Cd–H": 2.16, "Rb–H": 2.68}, "neighbours": {"Rb": "6 H at 2.68 Å", "Ir": "6 H at 1.66 Å and 3 Cd at 2.83 Å [IrH₆ octahedron, angles 86 to 99°]", "Cd": "6 H at 2.16 Å and 3 Ir at 2.83 Å [CdH₆ octahedron, angles 72 to 99°]", "H": "1 Ir at 1.66 Å, 1 Cd at 2.16 Å and 1 Rb at 2.68 Å"}, "lowest_mixture_of_other_formulas": [{"formula": "Rb2IrH7", "space_group": "P2_1", "share_of_atoms": 0.556, "formation_energy_eV_per_atom": -0.373, "structure_is_from": "our own calculations"}, {"formula": "Ir2Cd3H12", "space_group": "P1", "share_of_atoms": 0.394, "formation_energy_eV_per_atom": -0.099, "structure_is_by_analogy": true}, {"formula": "Ir8Cd41", "space_group": "R-3", "share_of_atoms": 0.05, "formation_energy_eV_per_atom": -0.106, "structure_is_from": "the Materials Project"}, {"formula": "Ir", "share_of_atoms": 0.001}], "energy_above_that_mixture_meV_per_atom": -18}, "structure": {"cell": {"a": 4.903, "c": 6.117}, "sites": [["Rb", "1a", 0, 0, 0], ["Ir", "1d", "1/3", "2/3", 0.5], ["Cd", "1f", "2/3", "1/3", 0.5], ["H", "6l", 0.0802, 0.3897, 0.3319]], "relaxed_in": "r²SCAN", "before_relaxation": {"source": "a calculated one from the Alexandria database", "space_group": "P312", "cell": {"a": 4.923, "c": 6.09}, "sites": [["Rb", "1a", 0, 0, 0], ["Ir", "1d", "1/3", "2/3", 0.5], ["Cd", "1f", "2/3", "1/3", 0.5], ["H", "6l", 0.0849, 0.3878, 0.3284]]}}, "notes_on_the_results": {"notes": ["Through its 6 H, Ir shares edges with 3 Cd. Through its 6 H, Cd shares edges with 3 Ir. That count leaves out Rb.", "The relaxed crystal is itself among the listed phases, one from Alexandria.", "No moments survive from a start with parallel spins.", "The band gap is indirect, from a point near k = (0, 0, 0.32) to a point near k = (0.33, 0.33, 0.42). The least direct gap lies at a point near k = (0.33, 0.33, 0.42). Here k is in the reciprocal axes of the conventional cell."]}, "run_times": {"relaxation_and_ground_state": ["The learned potential PET-MAD, first guess at the structure, which DFT may not use (9 atoms): 11 s on 4 vCPUs (Intel Xeon).", "r²SCAN single point, 3 runs (9 atoms): from 5 s (4×4×4 k-mesh) to 10 s (81 k-points, spin-polarised) on 4 vCPUs (Intel Xeon), summing to 24 s.", "r²SCAN relaxation (9 atoms, 81 k-points, 6 steps): 15 s on 4 vCPUs (Intel Xeon).", "r²SCAN single point with band energies, 2 runs (9 atoms, 81 k-points): 6 s (bands at 88 k-points) and 7 s (bands at 20 k-points) on 4 vCPUs.", "r²SCAN+SOC single point with band energies (9 atoms, 4×4×4 k-mesh, bands at 10 k-points): 12 s on 4 vCPUs (Intel Xeon).", "r²SCAN+SOC single point with band energies (9 atoms, 4×4×4 k-mesh, with a search for the band edges over many further k-points): 7 s on 16 vCPUs (Intel Xeon).", "Together these used 6.9 vCPU-minutes."]}}